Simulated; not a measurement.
{"formula": "BaCu2HfSe4", "space_group": "I222", "property": "effective masses", "method": {"name": "r²SCAN+rVV10 without spin–orbit coupling or phonons, as the bare bands' conductivity masses, averaged over each edge's carriers at 300 K", "program": "The DFT code and BoltzTraP2 26.3.1", "known_error": "In our tests against HSE06 with spin–orbit coupling, r²SCAN's mean masses were 8% off for the electrons of 12 semiconductors and 13% off for the holes of nine, which were mostly too light."}, "notes": ["A carrier's mass is the harmonic mean over directions.", "The distance to the next band is the least at one k-point, among the states within 0.1 eV of the edge.", "Coordinates of k are in the reciprocal axes of the conventional cell.", "The remaining notes are on the crystal's structure and ground state.", "r²SCAN+rVV10 puts Cu's and Ag's filled d levels too high, so such a compound's gap is typically 0.6 to 1.1 eV too narrow, and can close."], "structure": {"cell": {"a": 6.388, "b": 7.748, "c": 8.528}, "sites": [["Ba", "2a", 0, 0, 0], ["Cu", "4j", 0, 0.5, 0.1436], ["Hf", "2c", 0, 0, 0.5], ["Se", "8k", 0.222, 0.186, 0.3231]], "relaxed_in": "r²SCAN+rVV10", "starting_structure": "a calculated one from the Alexandria database"}, "values": {"electron_mass_mₑ": 0.59, "electron_masses_by_direction_mₑ": {"along a": 0.47, "along c": 0.57, "along b": 0.81}, "electron_density_of_states_mass_mₑ": 0.91, "effective_density_of_conduction_states_at_300_K_per_cm3": 2.2e+19, "conduction_bottom_at": "near k = (0.71, 0, 0)", "distance_to_the_next_conduction_band_eV": 0.34, "hole_mass_mₑ": 0.58, "hole_masses_by_direction_mₑ": {"along c": 0.43, "along b": 0.44, "along a": 1.6}, "hole_density_of_states_mass_mₑ": 0.66, "effective_density_of_valence_states_at_300_K_per_cm3": 1.3e+19, "valence_top_at": "zone-boundary point k = (0, 0, 1)", "distance_to_the_next_valence_band_eV": 1.18}, "ground_state": {"method": "r²SCAN+rVV10", "program": "dft", "energy_above_hull_meV_per_atom": 127, "magnetic_order": "none"}, "run_times": {"this_property": ["r²SCAN+rVV10 single point with band energies, 2 runs (8 atoms, 45 k-points): 12 s (bands at 1 k-point) and 28 s (bands at 51 k-points) on 4 vCPUs (AMD EPYC).", "r²SCAN+rVV10 single point with band energies, 5 runs (8 atoms, 45 k-points): from 11 s (bands at 88 k-points) to 32 s (bands at 320 k-points) on 16 vCPUs (AMD EPYC), summing to 2.1 min.", "BoltzTraP2, band interpolation and Boltzmann transport (8 atoms, 3 bands, 595 irreducible k-points): 16 s on 4 vCPUs (AMD EPYC).", "Together these used 37 vCPU-minutes."]}}